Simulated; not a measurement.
{"formula": "SnP2Se3S3", "space_group": "R3", "property": "Mössbauer parameters", "of": {"nucleus": "119Sn"}, "method": {"name": "r²SCAN+rVV10", "program": "dft", "known_error": "In our tests its isomer shifts missed 27 measured ones by 0.12 mm/s on average, and its splittings were typically a quarter off, and too large for tin(II)."}, "notes": ["The parameters are for atoms at rest. Velocities are for the γ ray of 23.87 keV. The splitting has the sign of eQVzz, for the excited level's tabulated quadrupole moment Q of −132 mb (Stone, IAEA, INDC(NDS)-0833, 2021).", "The isomer shift is against CaSnO₃ or SnO₂, from the density at the nucleus by a straight line that is fitted to the measured shifts of 27 sites. How well it ranks similar crystals hasn't been tested.", "Spin–orbit coupling is left out, which can move the gradients at and beside Sn. In our tests it moved some heavy elements' by next to nothing, and Bi's in Bi₂Se₃ by over half."], "caution": "The crystal's structure or ground state is in some doubt; see the notes after the results.", "structure": {"cell": {"a": 6.201, "c": 19.851}, "sites": [["Sn", "3a", 0, 0, 0], ["P", "3a", 0, 0, 0.2784], ["P", "3a", 0, 0, 0.3908], ["Se", "9b", 0.002, 0.3275, 0.7542], ["S", "9b", 0.0284, 0.6873, 0.917]], "relaxed_in": "r²SCAN+rVV10", "starting_structure": "a calculated one, made by putting other elements into a structure from the Materials Project or the Crystallography Open Database and relaxing it with the learned potential PET-OMat"}, "values": {"sites": {"Sn": {"isomer_shift_mm_per_s": 1.44, "quadrupole_splitting_mm_per_s": 0.09, "Vzz_1e21_V_per_m2": -1.09, "asymmetry": 0, "Vzz_axis": "along c"}}}, "ground_state": {"method": "r²SCAN+rVV10", "program": "dft", "energy_above_hull_meV_per_atom": 8, "magnetic_order": "none"}, "notes_on_the_results": {"notes": ["By Löwdin's projections, Sn's valence shell holds 1.26 s and 2.01 p electrons, of which the p orbital along the axis of Vzz holds 0.67 electrons, and the two across it 0.67 each on average. These counts move charge from anions to cations, so they compare only between sites with like neighbours, and to about 0.03 electron. In our tests an imbalance of under 0.2 electron followed the gradient poorly. In a few test crystals an s electron was worth about +3.6 mm/s of shift, and a p electron −0.4.", "The remaining notes are on the crystal's structure and ground state.", "At its size, the gap in r²SCAN+rVV10 is typically 20 to 40% too narrow, by our tests, and can be under half the real one."]}, "run_times": {"this_property": ["r²SCAN+rVV10 single point with electric field gradients (9 atoms, 196 k-points): 33 s on 4 vCPUs (AMD EPYC).", "r²SCAN+rVV10 single point (9 atoms, 196 k-points): 40 s on 4 vCPUs (AMD EPYC).", "Together these used 4.9 vCPU-minutes."]}}